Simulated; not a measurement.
{"formula": "CrMnAlB2", "space_group": "Amm2", "property": "electric field gradients and quadrupole couplings", "method": {"name": "r²SCAN", "program": "dft", "known_error": "In our tests on 74 crystals, none a known magnet or with a U, 83 quadrupole couplings lay typically 10% from the measured ones, but small ones can be far off, and in four salts with nearly degenerate d orbitals Fe's Mössbauer splittings were mostly 1.6 to 3 times too large."}, "notes": ["The gradients are for atoms at rest. Vzz is the tensor's principal value of largest size. A coupling is the size of eQVzz/h, for the isotope's tabulated quadrupole moment Q (Stone, IAEA, INDC(NDS)-0833, 2021). A site's number counts its element's sites in the structure's order.", "The gradients are those of the magnetic state, whose order, uneven filling of the orbitals or slight distortion can give a site a gradient or an asymmetry that the structure's symmetry forbids. Where it makes a site's atoms differ, the largest is given. An NQR line leaves out the hyperfine field of that order, which would split it.", "The remaining notes are on the crystal's structure and ground state.", "r²SCAN puts the magnetic metals Cr, Fe and Co too low in energy beside many of their compounds, so one that has been made can seem unstable, most of all where that element is among its competing phases.", "r²SCAN can give a metal moments that are too large, or that the real one lacks, and can choose the wrong order."], "caution": "Some of these results are doubtful; see the notes after them.", "values": {"sites": {"Cr": {"Vzz_1e21_V_per_m2": 1.52, "asymmetry": 0.46, "isotope": "53Cr", "quadrupole_coupling_size_MHz": 5.5, "highest_NQR_line_MHz": 2.85}, "Mn": {"Vzz_1e21_V_per_m2": -0.76, "asymmetry": 0.78, "isotope": "55Mn", "quadrupole_coupling_size_MHz": 6.04, "highest_NQR_line_MHz": 1.66}, "Al": {"Vzz_1e21_V_per_m2": -0.93, "asymmetry": 0.19, "Vzz_axis": "along c (towards a neighbouring B)", "isotope": "27Al", "quadrupole_coupling_size_MHz": 3.31, "highest_NQR_line_MHz": 0.987}, "B1": {"Vzz_1e21_V_per_m2": 0.52, "asymmetry": 0.15, "isotope": "11B", "quadrupole_coupling_size_MHz": 0.507, "highest_NQR_line_MHz": 0.254}, "B2": {"Vzz_1e21_V_per_m2": 0.28, "asymmetry": 0.31, "isotope": "11B", "quadrupole_coupling_size_MHz": 0.275, "highest_NQR_line_MHz": 0.14}}}, "structure": {"cell": {"a": 2.948, "b": 2.906, "c": 10.958}, "sites": [["Cr", "2a", 0, 0, 0], ["Mn", "2a", 0, 0, 0.2963], ["Al", "2b", 0.5, 0, 0.6484], ["B", "2b", 0.5, 0, 0.444], ["B", "2b", 0.5, 0, 0.855]], "relaxed_in": "r²SCAN", "starting_structure": "a calculated one from the Open Quantum Materials Database"}, "ground_state": {"method": "r²SCAN", "program": "dft", "energy_above_hull_meV_per_atom": 7, "magnetic_order": "antiferromagnetic"}, "notes_on_the_results": {"notes": ["By Löwdin's projections, Al's p orbital along the axis of Vzz holds 0.68 electrons, and the two across it 0.77 each on average. These counts move charge from anions to cations, so they compare only between sites with like neighbours, and to about 0.03 electron. In our tests an imbalance of under 0.2 electron followed the gradient poorly.", "At Cr, Mn, B1 and B2, a coarser mesh of k-points may change the gradient by up to a quarter, or by 0.04 × 10²¹ V/m² where it is small.", "The remaining notes are on the crystal's structure and ground state.", "In its magnetic order, a distortion strains the crystal by up to 0.2% and shifts atoms by up to 0.01 Å, which is averaged out in the structure that is given."]}, "run_times": {"this_property": ["r²SCAN single point with electric field gradients, 2 runs (10 atoms, spin-polarised): 2.6 min (1,944 k-points) and 6.2 min (4,200 k-points) on 16 vCPUs (AMD EPYC).", "r²SCAN single point (10 atoms, 980 k-points, spin-polarised): 95 s on 16 vCPUs (AMD EPYC).", "Together these used 2.8 vCPU-hours."]}}